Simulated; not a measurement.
{"formula": "Mg3In", "space_group": "P6_3/mmc", "property": "relaxed structure and formation energy", "method": {"name": "r²SCAN", "program": "dft", "known_error": "On alloys and other crystals with few anions or none in our tests, it missed measured formation enthalpies by 0.05 eV per atom and volumes by 1.5% on average."}, "notes": ["A learned potential took the relaxation's first steps, and DFT finished it. No distortion of lower symmetry was looked for, except any that an order of spins or orbitals brings, so the crystal may be unstable against one.", "The hull is built from a list of measured and predicted phases of these elements, in the same method. Most of those were relaxed by a learned potential and then loosely by DFT, which in a few left the potential's cell as it was.", "The states at the Fermi level are averaged over about 0.1 eV.", "The formation energy is relative to hcp Mg and tetragonal In."], "caution": "Some of these results are doubtful; see the notes after them.", "structure": {"cell": {"a": 6.301, "c": 5.173}, "sites": [["Mg", "6h", 0.833, 0.666, 0.25], ["In", "2c", "1/3", "2/3", 0.25]], "relaxed_in": "r²SCAN", "before_relaxation": {"source": "a calculated one from the Materials Project", "space_group": "P6_3/mmc", "cell": {"a": 6.314, "c": 5.11}, "sites": [["Mg", "6h", 0.8335, 0.667, 0.25], ["In", "2c", "1/3", "2/3", 0.25]]}}, "values": {"formation_energy_eV_per_atom": -0.11, "energy_above_hull_meV_per_atom": 0, "cohesive_energy_eV_per_atom": 1.99, "band_gap_eV": 0.0, "states_at_fermi_level_per_eV_per_atom": 0.43, "unenhanced_sommerfeld_coefficient_mJ_per_K2_per_mol_of_atoms": 1.01, "density_g_per_cm3": 3.51, "volume_Å3_per_atom": 22.23, "magnetic_order": "none", "dimensions_of_bonding": 3, "is_polar": false, "nearest_neighbours_Å": {"Mg–Mg": 3.14, "Mg–In": 3.15}, "neighbours": {"Mg": "8 Mg (2 at 3.14 and 6 at 3.16 Å) and 4 In (2 at 3.15 and 2 at 3.16 Å) [anticuboctahedron]", "In": "12 Mg (6 at 3.15 and 6 at 3.16 Å) [anticuboctahedron]"}, "lowest_mixture_of_other_formulas": [{"formula": "Mg5In2", "space_group": "Ibam", "share_of_atoms": 0.875, "formation_energy_eV_per_atom": -0.119, "structure_is_from": "the Materials Project"}, {"formula": "Mg", "share_of_atoms": 0.125}], "energy_above_that_mixture_meV_per_atom": -6}, "measured": ["Measured on InMg3 (AuCu3 type, Pm-3m): band gap 0 eV (a metal, no gap)."], "notes_on_the_results": {"notes": ["Another structure of this formula, one from the Materials Project in space group R-3m, lies 2 meV per atom below the crystal, which counts as a tie, and has nearly the same volume.", "The relaxed crystal is itself among the listed phases, one from the Materials Project, and the Materials Project or the COD lists a sample in its space group.", "No moments survive from a start with parallel spins."]}, "run_times": {"relaxation_and_ground_state": ["r²SCAN single point, 4 runs (8 atoms): from 4 s (252 k-points, light settings) to 14 s (80 k-points, spin-polarised) on 4 vCPUs (AMD EPYC), summing to 38 s.", "r²SCAN relaxation (8 atoms, 288 k-points, 5 steps): 25 s on 4 vCPUs (AMD EPYC).", "r²SCAN single point with band energies (8 atoms, 392 k-points, bands at 136 k-points): 6 s on 16 vCPUs (AMD EPYC).", "Together these used 5.8 vCPU-minutes."]}}